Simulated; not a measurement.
{"formula": "RhSbS", "space_group": "Pmn2_1", "property": "effective masses", "method": {"name": "r²SCAN without spin–orbit coupling or phonons, as the bare bands' conductivity masses, averaged over each edge's carriers at 300 K", "program": "The DFT code and BoltzTraP2 26.3.1", "known_error": "Our tests don't cover masses that fail their checks, or that are from a gap under 0.1 eV."}, "notes": ["Carrier masses, by BoltzTraP2 on the DFT code's bands in r²SCAN without spin–orbit coupling, whose gap is 0.08 eV. They are averaged over the carriers in all of a band edge's valleys at 300 K, with one relaxation time. Below, k is in the reciprocal axes of the conventional cell. The figures in these notes are only a guide, and aren't given as values."], "caution": "Some of these results are doubtful; see the notes after them.", "structure": {"cell": {"a": 3.816, "b": 4.985, "c": 6.078}, "sites": [["Rh", "2a", 0, 0.2318, 0], ["Sb", "2a", 0, 0.457, 0.3788], ["S", "2a", 0, 0.0536, 0.628]], "relaxed_in": "r²SCAN", "starting_structure": "a calculated one from the Alexandria database"}, "values": {"electron_mass_mₑ": null, "hole_mass_mₑ": null}, "ground_state": {"method": "r²SCAN", "program": "dft", "energy_above_hull_meV_per_atom": 24, "magnetic_order": "none"}, "notes_on_the_results": {"notes": ["Electrons, whose edge lies at the zone-boundary point k = (0.5, 0, 0.5): 0.37 mₑ along c, 0.48 along a and 0.48 along b, with a harmonic mean of 0.44. Their density-of-states mass, with all bands and valleys, is 0.82 mₑ. Two bands meet at the edge, to within 5 meV.", "Holes, whose edge lies at the zone-boundary point k = (0, 0.5, 0): 0.38 mₑ along a, 0.56 along c and 1.43 along b, with a harmonic mean of 0.59. Their density-of-states mass, with all bands and valleys, is 0.80 mₑ. At the edge's own wavevector, the next band lies 0.82 eV lower. Among the states within 0.1 eV of the edge, that vertical distance falls to about 0.64 eV.", "With a gap under 0.1 eV the masses are unsure, since a slight error in the levels could close it, or change a light mass greatly.", "The remaining notes are on the crystal's structure and ground state.", "The crystal lies 24 meV per atom above another structure of this formula, one from the Materials Project in space group P2_13.", "In r²SCAN, a gap as narrow as this crystal's is often half the real one, or less."]}, "run_times": {"this_property": ["r²SCAN single point with band energies, 5 runs (6 atoms, 200 k-points): from 11 s (bands at 1 k-point) to 26 s (bands at 174 k-points) on 4 vCPUs (Intel Xeon), summing to 1.8 min.", "r²SCAN single point with band energies, 2 runs (6 atoms, 200 k-points, bands at 320 k-points): 4 to 15 s each on 16 vCPUs.", "BoltzTraP2, band interpolation and Boltzmann transport (6 atoms, 3 bands, 702 irreducible k-points): 34 s on 4 vCPUs (AMD EPYC).", "Together these used 15 vCPU-minutes."]}}